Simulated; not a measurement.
{"formula": "BaAgSbSe3", "space_group": "C2/c", "property": "refractive index and optical absorption", "method": {"name": "r²SCAN+rVV10 by independent particles, moved to HSE06's gap, without excitons, local fields, phonons or spin–orbit coupling", "program": "dft", "known_error": "In our tests on 54 crystals with direct gaps over 1.2 eV, it missed the refractive index measured below the gap by 3% on average, while Abbe numbers were about a quarter too high, and absorption near the edge was often only half the measured."}, "notes": ["Local fields, which are strong in a molecule or a molecular ion, would lower the index most along its bonds, and can halve the birefringence. If p, d or f levels of Sb form a band edge, spin–orbit coupling mixes them, which can brighten a weak or forbidden transition, though not one that parity forbids, and can shrink the spread between polarisations.", "The onsets share the error of HSE06's gap. In our tests on 80 compounds of Cu or Ag, HSE06 missed the measured gap by 0.35 eV on average, and was usually too narrow.", "Coordinates of k are in the reciprocal axes of the conventional cell.", "The remaining notes are on the crystal's structure and ground state.", "r²SCAN+rVV10 puts Cu's and Ag's filled d levels too high, so such a compound's gap is typically 0.6 to 1.1 eV too narrow, and can close."], "values": {"refractive_index_at_long_wavelengths": 2.82, "electronic_permittivity": 7.95, "refractive_index_at_589_nm": 3.32, "refractive_index_at_589_nm_by_polarisation": {"along b": 3.16, "at 8° from c": 3.24, "nearly perpendicular to the bc plane": 3.57}, "birefringence_at_long_wavelengths": 0.221, "birefringence_at_589_nm": 0.415, "abbe_number": null, "onset_of_direct_absorption_at_1_per_μm_eV": 1.81, "onset_above_band_gap_eV": 0.08, "onset_of_direct_absorption_at_10_per_μm_eV": 2.17, "direct_absorption_at_589_nm_per_μm": 8.7, "efficiency_of_an_ideal_solar_cell_0.5_μm_thick_by_direct_absorption_percent": 25.9}, "structure": {"cell": {"a": 9.806, "b": 8.183, "c": 17.863, "beta": 101.87}, "sites": [["Ag", "4e", 0, 0.0575, 0.25], ["Ag", "4e", 0, 0.6952, 0.25], ["Ba", "8f", 0.1725, 0.3762, 0.1102], ["Sb", "8f", 0.1735, 0.1509, 0.5782], ["Se", "8f", 0.0216, 0.041, 0.3969], ["Se", "8f", 0.1325, 0.4382, 0.9169], ["Se", "8f", 0.2392, 0.2758, 0.716]], "relaxed_in": "r²SCAN+rVV10", "starting_structure": "a guess, made by putting other elements into another crystal's structure, and relaxing or resizing it with learned potentials"}, "ground_state": {"method": "r²SCAN+rVV10", "program": "dft", "energy_above_hull_meV_per_atom": 6, "magnetic_order": "none"}, "notes_on_the_results": {"notes": ["Every transition is moved up by 0.45 eV, which makes the least direct gap 1.76 eV, as in HSE06. The band gap in HSE06 is 1.73 eV, and without phonons nothing is absorbed between the two.", "The transition across r²SCAN+rVV10's least direct gap, at a point near k = (0.97, 0, −0.42), is weak: its Kane energy 2|p|²/m is 0.30 eV, as a mean over polarisations. That is summed over the 2 transitions within about 0.03 eV of the lowest. The first transition at that point whose mean Kane energy is 1 eV or more lies 0.79 eV higher.", "Some polarisation reaches 1 per μm at 1.78 eV, and at 1.90 eV all of them do, a spread of 0.12 eV. The first polarisation lies at 5° from c and the last at 28° from a, 69° apart.", "Up to 9 eV, the mean ε₂, smoothed by 0.1 eV, has a peak of 9.1 at 4.1 eV.", "Light of 589 nm lies above the direct gap, so the index there is the real part of a complex one, which we haven't tested and which can change fast with the wavelength. The mean index doesn't rise from 656 nm to 486, where it is 3.43 and 3.36, so it has no Abbe number.", "Sunlight (AM1.5G) offers 21.6 mA/cm² above the band gap of 1.73 eV, of which a film 500 nm thick on a mirror, with no reflection at its front, absorbs 19.7. With only the radiative loss of a perfect absorber with that gap, a film's efficiency would be 25.9%."]}, "run_times": {"this_property": ["HSE06 single point with band energies (24 atoms, 18 k-points, bands at 4 k-points): 61 s on 32 vCPUs (AMD EPYC).", "r²SCAN+rVV10 single point with independent-particle optics (24 atoms, 24 k-points, 12-point k-mesh for the optics, 327 bands, k·p interpolation between the k-points): 91 s on 16 vCPUs (AMD EPYC).", "r²SCAN+rVV10 single point with independent-particle optics (24 atoms, 24 k-points, 1 k-point for the optics, 58 empty bands): 33 s on 16 vCPUs (AMD EPYC).", "Together these used 66 vCPU-minutes."]}}